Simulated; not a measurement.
{"formula": "Na3Cd2PaS6", "space_group": "C2/m", "property": "relaxed structure and formation energy", "method": {"name": "r²SCAN", "program": "dft", "known_error": "On compounds of Pa to Cm in our tests, with or without rVV10, it missed over 50 measured formation enthalpies by 0.07 to 0.08 eV per atom and 147 volumes by 2.2% on average. Its competing phases and elements may have used any of our builds. Put on one zero, their energies agreed within 0.13 meV per atom in nine of ten, but about one magnetic run in fifty ended in another state."}, "notes": ["A learned potential took the relaxation's first steps, and DFT finished it. No distortion of lower symmetry was looked for, except any that an order of spins or orbitals brings, so the crystal may be unstable against one.", "The values with spin–orbit coupling rest on a further run, with no atom moved. All the others leave it out. With Pa to Cm we haven't tested the coupling's effect on the formation energy against measurement, and it can differ much between functionals and between programs.", "The hull is built from a list of measured and predicted phases of these elements, in the same method. Most of those were relaxed by a learned potential and then loosely by DFT, which in a few left the potential's cell as it was.", "In our tests the cohesive energies of Th to Cm missed by up to 1 eV per atom.", "A label such as Na1 counts that element's sites, in the structure's order.", "The formation energy is relative to bcc Na, hcp Cd, tetragonal Pa and orthorhombic S₈.", "Our list of phases has no other structure of this formula, so none was compared.", "Few compounds of Pa have been made, so a missing competing phase is likelier than usual.", "Protactinium has no stable isotope, so this crystal is radioactive.", "The gap in r²SCAN is typically 20 to 30% too narrow, by our tests.", "With spin–orbit coupling a gap in r²SCAN is usually too narrow, so it needn't be nearer the real one than the gap without."], "values": {"formation_energy_eV_per_atom": -1.386, "energy_above_hull_meV_per_atom": 17, "cohesive_energy_eV_per_atom": 3.84, "band_gap_eV": 1.95, "gap_is_direct": true, "least_direct_gap_eV": 1.95, "density_g_per_cm3": 4.55, "volume_Å3_per_atom": 21.82, "magnetic_order": "none", "formation_energy_with_spin_orbit_eV_per_atom": -1.391, "band_gap_with_spin_orbit_eV": 1.82, "least_direct_gap_with_spin_orbit_eV": 1.82, "dimensions_of_bonding": 3, "is_polar": false, "nearest_neighbours_Å": {"Pa–S": 2.66, "Cd–S": 2.74, "Na–S": 2.86}, "neighbours": {"Na1": "6 S (4 at 2.86 and 2 at 2.93 Å) [NaS₆ octahedron, angles 83 to 97°]", "Na2": "6 S (2 at 2.86 and 4 at 2.89 Å) [NaS₆ octahedron, angles 82 to 96°]", "Cd": "6 S at 2.74 Å [CdS₆ octahedron]", "Pa": "6 S (2 at 2.66 and 4 at 2.67 Å) [PaS₆ octahedron]", "S1": "1 Pa at 2.66 Å, 2 Cd at 2.74 Å and 3 Na (2 at 2.89 and 1 at 2.93 Å)", "S2": "1 Pa at 2.67 Å, 2 Cd at 2.74 Å and 3 Na (2 at 2.86 and 1 at 2.89 Å)"}, "shortest_distances_of_other_pairs_Å": {"Na–Na": 3.84, "Cd–Cd": 3.87, "Cd–Pa": 3.88}, "lowest_mixture_of_other_formulas": [{"formula": "Na3PaS4", "space_group": "P2/c", "share_of_atoms": 0.667, "formation_energy_eV_per_atom": -1.7, "structure_is_by_analogy": true}, {"formula": "CdS", "space_group": "P6_3mc", "share_of_atoms": 0.333, "formation_energy_eV_per_atom": -0.81, "structure_is_from": "the Materials Project"}], "energy_above_that_mixture_meV_per_atom": 17}, "structure": {"cell": {"a": 6.725, "b": 11.648, "c": 7.049, "beta": 108.53}, "sites": [["Na", "2a", 0, 0, 0], ["Na", "4g", 0, 0.3294, 0], ["Cd", "4h", 0, 0.1662, 0.5], ["Pa", "2d", 0, 0.5, 0.5], ["S", "4i", 0.252, 0, 0.729], ["S", "8j", 0.2387, 0.3375, 0.7295]], "relaxed_in": "r²SCAN", "before_relaxation": {"source": "a calculated one from the Alexandria database", "space_group": "C2/m", "cell": {"a": 6.759, "b": 11.701, "c": 7.116, "beta": 108.46}, "sites": [["Na", "2a", 0, 0, 0], ["Na", "4g", 0, 0.3291, 0], ["Cd", "4h", 0, 0.1661, 0.5], ["Pa", "2d", 0, 0.5, 0.5], ["S", "4i", 0.2532, 0, 0.7281], ["S", "8j", 0.2377, 0.3382, 0.7289]]}}, "notes_on_the_results": {"notes": ["Through its 6 S, each Na shares edges with 6 Na, 4 Cd and 2 Pa, and corners with 4 Cd and 2 Pa. Through its 6 S, Cd shares edges with 6 Na, 3 Cd and 3 Pa, and corners with 6 Na. Through its 6 S, Pa shares edges with 6 Na and 6 Cd, and corners with 6 Na.", "No moments survive from a start with parallel spins.", "The band gap is direct, at a point near k = (0.35, 1, −0.36). The conduction bands are as low at the zone-boundary point k = (0, 1, 0.5), to within 0.01 eV. Here k is in the reciprocal axes of the conventional cell."]}, "run_times": {"relaxation_and_ground_state": ["The learned potential PET-MAD, first guess at the structure, which DFT may not use (12 atoms): 14 s on 4 vCPUs (AMD EPYC).", "r²SCAN single point, 3 runs (12 atoms): from 13 s (3×3×3 k-mesh) to 36 s (160 k-points) on 4 vCPUs (Intel Xeon), summing to 76 s.", "r²SCAN relaxation (12 atoms, 32 k-points, 5 steps): 32 s on 4 vCPUs (Intel Xeon).", "r²SCAN single point with band energies (12 atoms, 32 k-points, bands at 84 k-points): 11 s on 16 vCPUs (AMD EPYC).", "r²SCAN single point with band energies, 2 runs (12 atoms, 32 k-points): 18 s (bands at 11 k-points) and 26 s (bands at 35 k-points) on 4 vCPUs (Intel Xeon).", "r²SCAN+SOC single point with band energies, 2 runs (12 atoms, 3×3×3 k-mesh): 9 s (bands at 12 k-points) and 10 s (with a search for the band edges over many further k-points) on 16 vCPUs (Intel Xeon).", "Together these used 19 vCPU-minutes."]}}